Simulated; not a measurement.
{"formula": "ZrO2", "space_group": "Pca2_1", "property": "point defect", "of": {"defect": "Mg on Zr's site"}, "method": {"name": "HSE06 supercell at one k-point, with the atoms relaxed from where r²SCAN left them after a search in PBEsol, and corrected for its size, with r²SCAN's changes of energy in a larger supercell of 192 atoms", "program": "VASP 6.6.1, with our DFT code for the band gap and the permittivities, and pydefect 0.10.1 for the correction", "known_error": "This sort of defect wasn't checked systematically, but donors' levels deeper than 0.1 eV were 0.3 eV from measured ones on average, and anion vacancies' 0.5 eV; those tests had no larger supercell and no relaxation in the hybrid. This method failed a later check on impurities of many sorts, though it would have passed without the cases in Ge. It missed 11 of 52 measured levels, and we allowed at most a fifth. With each missed one put at a band edge, it was off by 17% of the gap on average, and a guess of mid-gap by 24%. That leaves out 54 more, which it hadn't settled or hadn't been run for. Of the 33 in hosts other than Ge it missed 2, and was off by 9%, against that guess's 24%."}, "notes": ["Charges from +2 to −2 were calculated, in a supercell of 96 atoms whose images lie 10.6 Å apart. There, at one mean-value k-point, away from Γ, VASP relaxed 52 defect structures with PBEsol, and then, with r²SCAN, the best at each charge that the defect held. A relaxation stops, often at its first step in the second functional, once it is predicted to gain under 4 meV more in the first or 8 meV in the second, and that gain is counted. One that runs out of steps may have up to 50 meV left. The size correction (after Kumagai and Oba) uses a static permittivity of 22 to 28 by axis.", "This Mg has no valence electron left to give once the defect's charge is −2, so at 0 the further holes are on the host's atoms. Only the nearest neighbours are listed, so longer bonds may be left out.", "The remaining notes are on the crystal's structure and ground state.", "The gap in r²SCAN is typically 20 to 30% too narrow, by our tests."], "values": {"host_band_gap_eV": 5.51, "stable_charges": [1, 0, -2], "transition_levels": [{"charges": "+1/0", "above_valence_band_eV": 0.65, "below_conduction_band_eV": 4.85}, {"charges": "0/-2", "above_valence_band_eV": 1.4, "below_conduction_band_eV": 4.1}]}, "structure": {"cell": {"a": 5.287, "b": 5.073, "c": 5.098}, "sites": [["Zr", "4a", 0.0306, 0.2336, 0], ["O", "4a", 0.1342, 0.4323, 0.3582], ["O", "4a", 0.2294, 0.9637, 0.7512]], "relaxed_in": "r²SCAN", "starting_structure": "a calculated one from the Materials Project"}, "ground_state": {"method": "r²SCAN", "program": "our DFT code", "energy_above_hull_meV_per_atom": 17, "magnetic_order": "none"}, "notes_on_the_results": {"notes": ["VASP then relaxed the perfect cell and five of the defect's structures in HSE06, on the same lattice. The perfect cell's atoms moved by up to 0.02 Å, which gained 0.04 eV, and the defect's structures were given the same moves beforehand. The valence-band top is the perfect cell's highest level, moved by r²SCAN's step from its k-point to the true top. The gap of 5.51 eV is HSE06's by our DFT code on r²SCAN's structure, plus the 0.01 eV by which relaxing widened it at the cell's k-point.", "With r²SCAN, VASP also relaxed the states that are stable or nearly so in a larger supercell, of 192 atoms whose images lie 14.4 Å apart, and corrected them likewise. That changed their energies by +0.03 eV at +2, −0.12 eV at +1, −0.02 eV at 0, +0.02 eV at −1 and +0.02 eV at −2. HSE06 wasn't run in that cell, and its energies at those charges are given the same changes.", "As the Fermi level rises through the gap, the defect's charge goes from +1 to 0, then −2. (+1/0) lies 0.65 eV above the valence-band top and 4.85 eV below the conduction-band bottom. (0/−2) lies 1.40 eV above the valence-band top and 4.10 eV below the conduction-band bottom. It takes more than one electron at once (negative U), and there the charge −1 lies 0.34 eV higher.", "Counting from the valence-band top, the study from r²SCAN's energies, in HSE06's gap of 5.50 eV on r²SCAN's structure, has (0/−2) at 1.29 eV.", "At a charge of −2, it has 7 O at 2.07 to 2.52 Å, where Zr had 7 O at 2.04 to 2.29 Å. At a charge of 0, it has 7 O at 1.98 to 2.43 Å, where Zr had 7 O at 2.04 to 2.29 Å, and lies 0.3 Å off the site, and one O atom has moved 1.0 Å off its site, and two O have formed a bond of 1.48 Å. At a charge of +1, with one unpaired electron and 61% of the atoms' spin on one O, it has 7 O at 1.98 to 2.41 Å, where Zr had 7 O at 2.04 to 2.29 Å, and lies 0.3 Å off the site, and one O atom has moved 1.0 Å off its site, and two O have formed a bond of 1.46 Å.", "The defect's own relaxation in HSE06 gained 0.23 eV at +2, 0.39 eV at +1, 0.04 eV at 0, 0.05 eV at −1 and 0.01 eV at −2.", "The following capture's numbers are only for information, and aren't settled, since one of its two states isn't counted as stable. At a charge of 0 the defect can capture an electron from the conduction-band bottom, which frees 3.76 eV. The atoms then move, by 5.0 amu^½ Å in mass-weighted distance, and give 3.78 eV to phonons, which is more than that, so it gives off no light. Of that relaxation, 0.27 eV is the correction for the cell's size, mostly for the ions' polarisation beyond it. The motion and its forces are only those within the cell. By the forces that set off that motion, the phonons' mean energy is 45 meV, and so the Huang–Rhys factor is 84. The two states' parabolas cross 0.00 eV up, which is the classical barrier to capture without light. Any error in HSE06's gap passes into these energies. This capture is at the level (0/−1), 1.75 eV above the valence-band top and 3.76 eV below the conduction-band bottom. That isn't among the levels above, since the state at a charge of −1 misses being stable by 0.34 eV where it comes nearest. In that state, with one unpaired electron and 77% of the atoms' spin on one O, it has 6 O at 2.09 to 2.21 Å, where Zr had 7 O at 2.04 to 2.29 Å (of which 1 O is now 2.57 Å away).", "The study in r²SCAN doesn't count a charge of +1, since a carrier is too loosely held there. By that study one hole traps itself in the perfect crystal, and gains 0.52 eV. So the last hole may belong or pass to the host, and that charge may not be stable. HSE06 often makes so wide a gap too narrow, by a few tenths of an eV or, in the widest, by over 2 eV, so levels may lie further from one edge or both than is given, and one just inside the true gap may be missed.", "The functionals r²SCAN, HSE06 and DD-RSH-CAM agree that this defect can turn negative (an acceptor level), but not on whether it can also turn positive (a donor level): in r²SCAN it is stable at a charge of 0 and −2; in HSE06 at +1, 0 and −2; in DD-RSH-CAM at +2, +1, 0 and −2. A level counts here however deep it is, and needn't dope the crystal. In r²SCAN a state at a disputed charge isn't counted, so that difference may not be real. Further charges may be stable in r²SCAN. Of the levels that can be compared, (+1/0) differs most: HSE06 and DD-RSH-CAM put it 12% and 27% of the way up their gaps, and differ by 15% of the gap. These results aren't independent: each hybrid starts from r²SCAN's structures and spins and tries no other charge, and r²SCAN takes HSE06's band edges.", "Across a series of dopants on Zr's site in this crystal, r²SCAN, HSE06 and DD-RSH-CAM agree on the trend of the levels that all three give as values. Among 12 dopants, 24 pairs of those levels have the same charges and lie at least 5% of the gap apart in some functional, and all three put 24 of these pairs in the same order. That leaves out any level that one of them doesn't settle, on which they may agree less. On whether a dopant can turn positive, negative, both or neither anywhere in the gap, they agree for 9 of the 10 whose stable charges all three give.", "The remaining notes are on the crystal's structure and ground state.", "The crystal lies 17 meV per atom above another structure of this formula, a measured one (COD 2300296) in space group P2_1/c."]}, "run_times": {"this_property": ["Our DFT code, r²SCAN single point (12 atoms, 72 k-points): 4 s on 4 vCPUs (AMD EPYC).", "Our DFT code, HSE06 single point with band energies (12 atoms, 36 k-points, bands at 8 k-points): 55 s on 16 vCPUs (Intel Xeon).", "Our DFT code, r²SCAN single point with band energies (12 atoms, 128 k-points, bands at 4 k-points): 6 s on 4 vCPUs (AMD EPYC).", "Our DFT code, r²SCAN DFPT Γ-point phonons, permittivity and Born charges with their ground state (12 atoms, 72 k-points, further k-points of its own for the field's response): 13 s on 16 vCPUs (AMD EPYC).", "pydefect, finite-size charge corrections, 46 runs: 2 to 4 s each on 4 vCPUs (AMD EPYC), summing to 2.3 min.", "Its runs, timed or not, include those on the perfect crystal, and the semilocal search for the defect's structures."]}}